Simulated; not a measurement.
{"formula": "MgCrCl4", "space_group": "C2/c", "property": "magnetic ground state among collinear orders", "method": {"name": "r²SCAN+U+rVV10 (U = 1 eV on Cr)", "program": "dft", "known_error": "On oxides and halides with a U in our tests, it told rightly whether a magnet has a net moment or is an antiferromagnet in 158 of 184, missed measured ordered moments by 0.3 μB on average, and gave an order to 10 of 11 that really have none. Its competing phases and elements may have used any of our builds. Put on one zero, their energies agreed within 0.13 meV per atom in nine of ten, but about one magnetic run in fifty ended in another state."}, "notes": ["The moments are spins alone, and a site's is that within a sphere whose radius is about 0.4 of its atom's shortest bond.", "A label such as Cl2 counts that element's sites, in the structure's order.", "In our tests on five chlorides and bromides, the gap in r²SCAN with a U was up to 1.5 eV too narrow."], "caution": "Some of these results are doubtful; see the notes after them.", "values": {"magnetic_order": "antiferromagnetic", "kind_of_order_is_decided_in_this_method": true, "net_moment_μB_per_formula_unit": 0.0, "site_moments_μB": {"Cr": [3.44, -3.44], "Cl2": [0.03, -0.03]}, "list_of_orders": [{"order": "the ground state's order (spins opposed in all of the Cr–Cr pairs at 3.70 Å, half at 6.19 Å and all at 6.24 Å)", "energy_meV_per_magnetic_atom": -9.2}, {"order": "spins opposed in all of the Cr–Cr pairs at 3.70 Å, half at 6.19 Å and half at 6.24 Å", "energy_meV_per_magnetic_atom": -8.6}, {"order": "spins opposed in all of the Cr–Cr pairs at 3.70 Å, half at 6.19 Å and none at 6.24 Å", "energy_meV_per_magnetic_atom": -7.9}, {"order": "spins opposed in half of the Cr–Cr pairs at 3.70 Å, 1/4 at 6.19 Å and none at 6.24 Å", "energy_meV_per_magnetic_atom": -3.7}, {"order": "parallel spins", "energy_meV_per_magnetic_atom": 0}]}, "structure": {"cell": {"a": 15.53, "b": 3.685, "c": 12.487, "beta": 131.54}, "sites": [["Mg", "4e", 0, 0.4595, 0.25], ["Cr", "4a", 0, 0, 0], ["Cl", "8f", 0.1153, 0.0394, 0.9324], ["Cl", "8f", 0.1213, 0.4291, 0.189]], "relaxed_in": "r²SCAN+U+rVV10 (U = 1 eV on Cr)", "starting_structure": "a calculated one from the Alexandria database"}, "ground_state": {"method": "r²SCAN+U+rVV10", "program": "dft", "energy_above_hull_meV_per_atom": 9}, "notes_on_the_results": {"notes": ["By their coarse meshes of k-points, the list's energies can be several meV off.", "Spins are opposed in all of the Cr–Cr pairs at 3.69 Å. The spins form alternating (1 1 −2) layers, 3.1 Å apart.", "This is the lowest state found from 14 collinear starts. The list's distances and energies, per Cr, are from rougher runs with fewer k-points, on the structure relaxed from parallel spins. With the two compared states relaxed and with the full k-points, this state lies 9.5 meV per Cr below parallel spins. The list leaves out further states, from +0.1 up.", "The electrons with a U may settle in several states, and this is the lowest that a search found in this cell."]}}